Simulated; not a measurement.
{"formula": "ZnFe2F6", "space_group": "P4_2/mnm", "property": "electronic permittivity and Born charges", "method": {"name": "HSE06 perturbation theory, with the ions held, on the structure from r²SCAN+U (U = 2.5 eV on Fe), in its magnetic order", "program": "dft", "known_error": "In our tests of HSE06 on 15 magnetic insulators, beside four in which it gave no value or didn't finish, the electronic permittivity was typically 6% from the measured one, and no crystal's mean error was much over 10%, except in two compounds of Eu, whose values were 20 and 51% too high."}, "notes": ["The indices and the reflectance, at normal incidence, hold well below the gap and above the vibrations, and the polarisability is by Clausius and Mossotti's relation. A single permittivity is a mean over directions, and the single index and the reflectance follow from the mean electronic permittivity. The principal indices are listed lowest first, and the birefringence is their spread.", "Tensors have x along a and y in the plane of a and b, and a Born tensor is that of the atom at its site's listed position, with a row for each direction of the field. An element's sites are numbered in the structure's order.", "The structure's stability wasn't tested in HSE06.", "The remaining notes are on the crystal's structure and ground state.", "In our tests on five chlorides and bromides, the gap in r²SCAN with a U was up to 1.5 eV too narrow. We have tested no fluoride, whose gap may be several eV too narrow.", "r²SCAN+U can choose the wrong magnetic order, or give one to a crystal that really has none."], "structure": {"cell": {"a": 4.701, "c": 9.768}, "sites": [["Zn", "2a", 0, 0, 0], ["Fe", "4e", 0, 0, 0.3336], ["F", "4f", 0.2987, 0.2987, 0], ["F", "8j", 0.3022, 0.3022, 0.3373]], "relaxed_in": "r²SCAN+U (U = 2.5 eV on Fe)", "starting_structure": "a calculated one from the Alexandria database"}, "values": {"electronic_permittivity": 2.36, "refractive_index": 1.54, "principal_refractive_indices": [1.53, 1.53, 1.547], "birefringence": 0.017, "reflectance_below_the_gap": 0.045, "electronic_polarisability_Å3_per_formula_unit": 8.03, "electronic_permittivity_tensor": [[2.34, 0, 0], [0, 2.34, 0], [0, 0, 2.39]], "born_charges_e": [{"site": "Zn", "mean": 2.33, "tensor": [[2.28, 0.15, 0], [0.15, 2.28, 0], [0, 0, 2.42]]}, {"site": "Fe", "mean": 2.3, "tensor": [[2.26, 0.32, 0], [0.32, 2.26, 0], [0, 0, 2.36]]}, {"site": "F1", "mean": -1.13, "tensor": [[-1.1, -0.38, 0], [-0.38, -1.1, 0], [0, 0, -1.19]]}, {"site": "F2", "mean": -1.16, "tensor": [[-1.15, -0.44, 0.01], [-0.44, -1.15, 0.01], [0.01, 0.01, -1.19]]}]}, "ground_state": {"method": "r²SCAN+U", "program": "dft", "energy_above_hull_meV_per_atom": 4, "magnetic_order": "antiferromagnetic"}, "run_times": {"this_property": ["HSE06 single point (18 atoms, 18 k-points, spin-polarised): 95 s on 16 vCPUs (Intel Xeon).", "HSE06 DFPT permittivity and Born charges with their ground state (18 atoms, 18 k-points, further k-points of its own for the field's response, spin-polarised): 11 min on 16 vCPUs (Intel Xeon).", "Together these used 3.3 vCPU-hours."]}}